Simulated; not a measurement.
{"formula": "Na3Ag3CdCl8", "space_group": "R-3m", "property": "Bader charges", "method": {"name": "r²SCAN, with Bader's analysis of the density", "program": "our DFT code", "known_error": "In our tests on over 100 crystals, our DFT code's and VASP's mean charges of an element differed by 0.01 e in the median, and by about 0.3 e at most, in perchlorates, where our DFT code's match a calculation with all the electrons."}, "notes": ["A Bader charge is not an oxidation state: in a salt it's usually smaller, and in an alloy it also counts how the atoms share the space.", "Our own script averages the atoms' charges, and gives any maximum of the density on a bond between two like atoms of a non-metal or metalloid to those atoms.", "The remaining notes are on the crystal's structure and ground state.", "r²SCAN puts Cu's and Ag's filled d levels too high, so such a compound's gap is typically 1 to 2 eV too narrow, and can close."], "values": {"mean_charges_e": {"Na": 0.88, "Ag": 0.62, "Cd": 1.21, "Cl": -0.72}, "mean_basin_volumes_Å3": {"Na": 9.2, "Ag": 19.8, "Cd": 15.7, "Cl": 30.0}}, "structure": {"cell": {"a": 7.945, "c": 19.057}, "sites": [["Na", "9d", 0.5, 0, 0.5], ["Ag", "9e", 0.5, 0, 0], ["Cd", "3b", 0, 0, 0.5], ["Cl", "6c", 0, 0, 0.25], ["Cl", "18h", 0.1572, 0.8428, 0.58]], "relaxed_in": "r²SCAN", "starting_structure": "a calculated one from the Alexandria database"}, "ground_state": {"method": "r²SCAN", "program": "our DFT code", "energy_above_hull_meV_per_atom": 6, "magnetic_order": "none"}, "notes_on_the_results": {"notes": ["The remaining notes are on the crystal's structure and ground state.", "The crystal's relaxation began in space group C2/m with 15 atoms in the primitive cell, and ended within 0.03 Å of the higher symmetry of space group R-3m."]}, "run_times": {"this_property": ["Our DFT code, r²SCAN single point with Bader charges (15 atoms, 120 k-points): 12 s on 16 vCPUs (Intel Xeon)."]}}